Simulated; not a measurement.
{"formula": "ZrCuIn", "space_group": "P-62m", "property": "relaxed structure and formation energy", "method": {"name": "r²SCAN", "program": "dft", "known_error": "On alloys and other crystals with few anions or none in our tests, it missed measured formation enthalpies by 0.05 eV per atom and volumes by 1.5% on average. Its competing phases and elements may have used any of our builds. Put on one zero, their energies agreed within 0.13 meV per atom in nine of ten, but about one magnetic run in fifty ended in another state."}, "notes": ["A learned potential took the relaxation's first steps, and DFT finished it. No distortion of lower symmetry was looked for, except any that an order of spins or orbitals brings, so the crystal may be unstable against one.", "The hull is built from a list of measured and predicted phases of these elements, in the same method. Most of those were relaxed by a learned potential and then loosely by DFT, which in a few left the potential's cell as it was.", "In our tests the cohesive energies of 22 transition metals missed by 0.4 eV per atom on average, and a compound carries its elements' errors in proportion.", "The states at the Fermi level are averaged over about 0.1 eV.", "A label such as Cu1 counts that element's sites, in the structure's order.", "The formation energy is relative to ω-Zr (lower in r²SCAN than its usual form), fcc Cu and tetragonal In."], "structure": {"cell": {"a": 6.896, "c": 4.026}, "sites": [["Zr", "3f", 0.4151, 0, 0], ["Cu", "1a", 0, 0, 0], ["Cu", "2d", "1/3", "2/3", 0.5], ["In", "3g", 0.7439, 0, 0.5]], "relaxed_in": "r²SCAN", "before_relaxation": {"source": "a calculated one from the Alexandria database", "space_group": "P-62m", "cell": {"a": 6.981, "c": 4.021}, "sites": [["Zr", "3f", 0.4135, 0, 0], ["Cu", "1a", 0, 0, 0], ["Cu", "2d", "1/3", "2/3", 0.5], ["In", "3g", 0.7428, 0, 0.5]]}}, "values": {"formation_energy_eV_per_atom": -0.32, "energy_above_hull_meV_per_atom": 17, "cohesive_energy_eV_per_atom": 4.31, "band_gap_eV": 0.0, "states_at_fermi_level_per_eV_per_atom": 0.37, "unenhanced_sommerfeld_coefficient_mJ_per_K2_per_mol_of_atoms": 0.87, "density_g_per_cm3": 8.1, "volume_Å3_per_atom": 18.42, "magnetic_order": "none", "dimensions_of_bonding": 3, "is_polar": false, "nearest_neighbours_Å": {"Cu–In": 2.61, "Zr–Cu": 2.86}, "neighbours": {"Zr": "5 Cu (1 at 2.86 and 4 at 2.89 Å), 6 In (2 at 3.03 and 4 at 3.21 Å) and 4 Zr at 3.59 Å", "Cu1": "6 In at 2.68 Å and 3 Zr at 2.86 Å", "Cu2": "3 In at 2.61 Å and 6 Zr at 2.89 Å", "In": "4 Cu (2 at 2.61 and 2 at 2.68 Å), 6 Zr (2 at 3.03 and 4 at 3.21 Å) and 2 In at 3.06 Å"}, "shortest_distances_of_other_pairs_Å": {"Cu–Cu": 3.98}, "lowest_mixture_of_other_formulas": [{"formula": "Cu2ZrIn", "space_group": "Fm-3m", "share_of_atoms": 0.444, "formation_energy_eV_per_atom": -0.281, "structure_is_from": "the Materials Project"}, {"formula": "Zr2In3", "space_group": "P4/m", "share_of_atoms": 0.278, "formation_energy_eV_per_atom": -0.42, "structure_is_from": "Alexandria"}, {"formula": "Zr2Cu2In", "space_group": "P4_2/mnm", "share_of_atoms": 0.278, "formation_energy_eV_per_atom": -0.344, "structure_is_from": "OQMD"}], "energy_above_that_mixture_meV_per_atom": 17}, "notes_on_the_results": {"notes": ["Another structure of this formula, one built by analogy with a form of ZrAuIn, in space group F-43m, lies 11 meV per atom below the crystal. That structure has a formation energy of −0.331 eV per atom and 19.9 Å³ per atom, and is listed with 3 atoms in its primitive cell. On its own mesh of k-points, that structure's gap is 0.1 eV in r²SCAN (a full calculation, which looks between those k-points, may find it up to 1 eV narrower, or closed).", "No lower state came from starting with parallel or opposed spins."]}, "run_times": {"relaxation_and_ground_state": ["The learned potential PET-MAD, first guess at the structure, which DFT may not use (9 atoms): 12 s on 4 vCPUs (AMD EPYC).", "r²SCAN single point, 11 runs: from 14 s (9 atoms, 250 k-points, light settings) to 60 s (18 atoms, 5×5×5 k-mesh, spin-polarised, light settings) on 4 vCPUs (Intel Xeon), summing to 5.5 min.", "r²SCAN single point, 3 runs (18 atoms, spin-polarised, light settings): from 26 s to 38 s (both of those: 180 k-points) on 16 vCPUs, summing to 95 s.", "r²SCAN relaxation (9 atoms, 270 k-points, 5 steps): 52 s on 4 vCPUs (Intel Xeon).", "r²SCAN single point with band energies (9 atoms, 360 k-points, bands at 134 k-points): 18 s on 16 vCPUs (Intel Xeon).", "Together these used 56 vCPU-minutes."]}}